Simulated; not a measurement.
{"property": "core-level binding energies and their shifts (XPS)", "surface": "bare anatase TiO₂(101)", "species": "What this step leaves on the surface.", "step": "Dissociative adsorption, on bare anatase TiO₂(101): Ta(NMe₂)₅ dissociates at its bond to NMe₂", "equation": "Ta(NMe₂)₅ → Ta(NMe₂)₄* + NMe₂*", "notation": "A star marks what is bound to the surface. NMe₂ is dimethylamido.", "molecules": ["Ta(NMe₂)₅, pentakis(dimethylamido)tantalum (PDMAT)"], "structure_from": "r²SCAN+rVV10 in our DFT code relaxed it, after a search with a learned potential. In that functional the step's energy is -2.68 eV, where a negative one is downhill. That doesn't show that the step occurs, and the product may have lower forms.", "series": ["Core levels after a step on several surfaces: Ta(NMe₂)₅ dissociates at its bond to NMe₂, changing the surface"], "slab": "The slab was cut from the bulk crystal, with 4 corrugated layers, of which the lowest is held. Its back is bare and relaxed. Here its cell has 96 O, 48 Ti, Ta, 10 C, 5 N and 30 H in all, on 1.16 nm², which makes 0.86 of the added species per nm².", "definition": "A binding energy is the energy that takes one electron out of that atom's core shell, with the other electrons relaxed and the nuclei held, as in the main line of an X-ray photoelectron spectrum (XPS). It counts from the clean face's vacuum level, with the substrate's own lines held where they are on the clean face, as spectra are aligned in practice. A measured spectrum counts from the sample's Fermi level, and so lies several eV lower, so it's the distances between the lines here, the substrate's included, that compare with one. A shift is this line less the other, so that a positive one is a higher binding energy. Its initial-state part is the change in the depth of the shell's Kohn–Sham level without a hole, and its final-state part is the rest, which is negative where the hole is better screened. Satellites, multiplets and vibrations are left out.", "method": "Plane-wave PAW DFT in VASP 6.6.1, in r²SCAN, HSE06 and PBEsol, all on that one structure, with a cutoff of 450 eV, real-space projectors, Gaussian smearing of 0.05 eV, the Γ point, and the Coulomb kernel cut off across the vacuum. The PAW files are O, Ti_sv, Ta_pv, C, N_GW and H. Each energy is the difference of two self-consistent total energies, with and without the hole (ΔSCF). The hole is spherical and has no spin, and the rest of the core is frozen. The runs have no spin. The electron leaves the slab. Our own classical correction turns the thin slab, with a hole in every cell, into a thick solid with one hole. It treats the hole as a charge in a layered dielectric (after Komsa and Pasquarello, Phys. Rev. Lett. 110, 095505, 2013), whose permittivity is the slab's own answer to a field in r²SCAN. With a hole the bands' fillings are held, with few or no empty bands, so VASP's warnings of too few bands and of their order are expected. The energy is minimised until a step gains under 3 meV, or for at most 16 steps (twice, if those still gain over 30), in PBEsol from the ground state's orbitals, and then in each other functional from the last one's. That aims at the state which grows out of the ground state, though where the hole pulls an empty level down, electrons can drift into it. Charges are Bader's, from critic2, and count the hole's own. They're only a rough guide to a shift, since a hole makes its atom's basin swell, and the border between two atoms of one element moves easily. So a species' gain of Bader electrons overstates what the hole draws from the slab, most of all where its atom is bonded to the surface. A bond here is a distance within about 0.4 Å of the sum of two covalent radii.", "scale": "The calculation gives only differences, so each functional is made to match one measured line of each element, which no shift depends on: Ta 4f7/2 at 21.6 eV from the Fermi level in tantalum (as given by the X-Ray Data Booklet), with HSE06 made to match r²SCAN on TaCl5 gas instead; N 1s at 405.52 eV in NH3 gas (as given by Jana and Herbert, 2023); C 1s at 290.84 eV in CH4 gas (as given by Wang and Chong, 2025); O 1s at 539.9 eV in H2O gas (as given by Ozaki et al., 2016); Ti 2p3/2 at 453.8 eV from the Fermi level in titanium (as given by the X-Ray Data Booklet), with HSE06 made to match r²SCAN on TiCl4 gas instead. ", "known_errors": "Our lab check was on OH, water and small molecules on oxides, half of them on TiO₂. r²SCAN missed 14 measured shifts between two lines of one element in one sample by 0.30 eV on average, or 11% of their mean size (HSE06 by 0.31 eV and PBEsol by 0.29 eV), and by 1.1 at most, and had the right sign in 14 of the 14 of 0.2 eV or more. It missed 4 distances between lines of unlike elements by 0.34 eV on average, or 0.16% (HSE06 by 0.26 eV and PBEsol by 0.53 eV), and by 0.5 at most. That met our own marks. It had no case like this one, with such a species on this sort of substrate, so these values' errors may be larger. A transition metal's own line in a compound is less sure: r²SCAN missed 6 measured shifts of Ti, Cr, Fe and Co between gases by 0.45 eV on average, or 18% (HSE06 by 0.30 eV). The scale of Ta and Ti is set in a metallic crystal, and carries over to other materials less well. On such scales r²SCAN's binding energies of gases were off from measurements by -0.1 to +0.1 eV for Sn, -1.2 to -0.3 eV for Ti, -1.1 to -0.3 eV for Cr, +0.3 to +0.4 eV for Fe and +0.2 to +0.9 eV for Co (at most 0.3%), and no other element was tested. A distance between such a line and another element's has that error too, and shifts between like compounds should be surer. On the molecules by which we chose the PAW files, r²SCAN's shifts differed on average from those of all-electron PySCF, whose whole core relaxes, by 0.19 eV for Ta (6%; 3 molecules; 0.07 eV in the final-state part alone), 0.04 eV for N (1%; 8 molecules; 0.02 eV in the final-state part alone), 0.05 eV for C (1%; 10 molecules; 0.03 eV in the final-state part alone), 0.03 eV for O (2%; 8 molecules; 0.05 eV in the final-state part alone) and 0.09 eV for Ti (3%; 3 molecules; 0.10 eV in the final-state part alone). In tests on a few insulators and semiconductors, a line moved by 0.03 eV on average and 0.16 at most with the holes twice as far apart, at the same coverage (21 holes, in PBEsol); by 0.03 eV on average and 0.10 at most with a thicker slab (9 holes, in PBEsol); by 0.01 eV on average and 0.08 at most with a finer k-mesh (15 holes, in PBEsol); by 0.03 eV on average and 0.13 at most with a cutoff of 600 eV and exact projectors (9 holes, in r²SCAN). Between our thin slabs of one compound, the distance of the substrate's own lines from each other varies by up to about 0.4 eV (0.7 in SrTiO₃). No shift of a surface species from a free molecule was checked against measurements, and such a one also has the error of the face's vacuum level. The lines are for this coverage, and include the field of the species in the other cells. In three PBEsol tests outside metals, a quarter of the coverage moved a line by 0.14 to 0.37 eV, or 14 to 27% of the species' change to the vacuum level. A line also depends on its structure: bonds 0.02 Å shorter moved one molecule's Hf 4f by 0.22 eV.", "substrate": {"about": "Its own lines are of a hole on one atom near the clean slab's middle, which is only 6 Å under its outermost atoms, moved by their initial-state shifts to the mean of that element's atoms there.", "binding_energy_eV": {"Ti 2p3/2": {"r²SCAN": 463.4, "HSE06": 463.7, "PBEsol": 462.98}, "O 1s": {"r²SCAN": 535.58, "HSE06": 535.64, "PBEsol": 535.67}}, "electronic_permittivity_in_the_slab's_middle_in_r²SCAN": 5.5, "change_of_the_vacuum_level_from_the_clean_face's_in_r²SCAN_eV": -1.64}, "lines": [{"line": "Ta 4f7/2", "atom": "Ta1", "which_is": "Ta in C8H24N4Ta, bonded to 4 N, and to 3 O of the surface", "atoms_like_it_with_itself": 1, "bond_lengths_ang": {"N": [2.02, 2.23, 2.32, 2.32], "surface O": [1.96, 1.97, 2.46]}, "height_over_the_clean_face's_outermost_heavy_atom_ang": 1.2, "binding_energy_eV": {"r²SCAN": 31.56, "HSE06": 31.61, "PBEsol": 31.01}, "shifts": [{"from": "free Ta(NMe2)5's Ta bonded to 5 N", "eV": {"r²SCAN": 2.18, "HSE06": 2.27, "PBEsol": 2.11}, "initial-state_part_in_r²SCAN_eV": 3.3, "final-state_part_in_r²SCAN_eV": -1.12}], "in_r²SCAN": {"bader_charge_without_and_with_the_hole_e": [2.72, 2.47], "species'_gain_of_bader_electrons_with_the_hole": 0.5, "correction_for_the_hole's_images_already_included_eV": 3.51}}, {"line": "N 1s", "atom": "N2", "which_is": "N in C8H24N4Ta, bonded to 2 C and Ta, and to Ti of the surface", "atoms_like_it_with_itself": 3, "bond_lengths_ang": {"C": [1.46, 1.47], "Ta": [2.32], "surface Ti": [2.14]}, "height_over_the_clean_face's_outermost_heavy_atom_ang": 1.4, "binding_energy_eV": {"r²SCAN": 403.63, "HSE06": 403.78, "PBEsol": 403.79}, "shifts": [{"from": "free Ta(NMe2)5's N bonded to 2 C and Ta (the mean of 5 such atoms, at 402.88 eV in r²SCAN, which lie from 402.74 to 403.32)", "eV": {"r²SCAN": 0.75, "HSE06": 0.83, "PBEsol": 0.73}, "initial-state_part_in_r²SCAN_eV": 2.13, "final-state_part_in_r²SCAN_eV": -1.38}], "in_r²SCAN": {"bader_charge_without_and_with_the_hole_e": [-1.24, -1.19], "species'_gain_of_bader_electrons_with_the_hole": 0.31, "range_of_the_like_atoms'_initial-state_shifts_from_this_one_eV": [-0.04, 0.1], "correction_for_the_hole's_images_already_included_eV": 3.46}}, {"line": "C 1s", "atom": "C3", "which_is": "C in C8H24N4Ta, bonded to 3 H and N", "atoms_like_it_with_itself": 6, "bond_lengths_ang": {"H": [1.09, 1.1, 1.1], "N": [1.47]}, "height_over_the_clean_face's_outermost_heavy_atom_ang": 1.9, "binding_energy_eV": {"r²SCAN": 290.75, "HSE06": 290.8, "PBEsol": 290.7}, "shifts": [{"from": "free Ta(NMe2)5's C bonded to 3 H and N", "eV": {"r²SCAN": 0.08, "HSE06": 0.12, "PBEsol": 0.05}, "initial-state_part_in_r²SCAN_eV": 1.32, "final-state_part_in_r²SCAN_eV": -1.24}], "in_r²SCAN": {"bader_charge_without_and_with_the_hole_e": [0.3, -0.8], "species'_gain_of_bader_electrons_with_the_hole": 0.2, "range_of_the_like_atoms'_initial-state_shifts_from_this_one_eV": [-0.07, 0.13], "correction_for_the_hole's_images_already_included_eV": 3.54}}, {"line": "C 1s", "atom": "C4", "which_is": "C in C8H24N4Ta, bonded to 3 H and N", "atoms_like_it_with_itself": 2, "bond_lengths_ang": {"H": [1.08, 1.1, 1.1], "N": [1.45]}, "height_over_the_clean_face's_outermost_heavy_atom_ang": 4.2, "binding_energy_eV": {"r²SCAN": 291.5, "HSE06": 291.55, "PBEsol": 291.47}, "shifts": [{"from": "free Ta(NMe2)5's C bonded to 3 H and N", "eV": {"r²SCAN": 0.83, "HSE06": 0.86, "PBEsol": 0.83}, "initial-state_part_in_r²SCAN_eV": 1.86, "final-state_part_in_r²SCAN_eV": -1.03}], "in_r²SCAN": {"bader_charge_without_and_with_the_hole_e": [0.41, -0.75], "species'_gain_of_bader_electrons_with_the_hole": 0.29, "range_of_the_like_atoms'_initial-state_shifts_from_this_one_eV": [0.0, 0.07], "correction_for_the_hole's_images_already_included_eV": 3.87}}, {"line": "N 1s", "atom": "N5", "which_is": "N in C2H6N, bonded to 2 C, and to Ti of the surface", "atoms_like_it_with_itself": 1, "bond_lengths_ang": {"C": [1.45, 1.45], "surface Ti": [1.94]}, "height_over_the_clean_face's_outermost_heavy_atom_ang": 1.5, "binding_energy_eV": {"r²SCAN": 402.97, "HSE06": 403.01, "PBEsol": 403.16}, "shifts": [{"from": "free Ta(NMe2)5's N bonded to 2 C and Ta (the mean of 5 such atoms, at 402.88 eV in r²SCAN, which lie from 402.74 to 403.32)", "eV": {"r²SCAN": 0.09, "HSE06": 0.07, "PBEsol": 0.11}, "initial-state_part_in_r²SCAN_eV": 1.53, "final-state_part_in_r²SCAN_eV": -1.44}], "in_r²SCAN": {"bader_charge_without_and_with_the_hole_e": [-1.2, -1.18], "species'_gain_of_bader_electrons_with_the_hole": 0.39, "correction_for_the_hole's_images_already_included_eV": 3.46}}, {"line": "N 1s", "atom": "N6", "which_is": "N in C8H24N4Ta, bonded to 2 C and Ta", "atoms_like_it_with_itself": 1, "bond_lengths_ang": {"C": [1.45, 1.46], "Ta": [2.02]}, "height_over_the_clean_face's_outermost_heavy_atom_ang": 3.2, "binding_energy_eV": {"r²SCAN": 403.93, "HSE06": 403.99, "PBEsol": 404.09}, "shifts": [{"from": "free Ta(NMe2)5's N bonded to 2 C and Ta (the mean of 5 such atoms, at 402.88 eV in r²SCAN, which lie from 402.74 to 403.32)", "eV": {"r²SCAN": 1.05, "HSE06": 1.05, "PBEsol": 1.03}, "initial-state_part_in_r²SCAN_eV": 2.25, "final-state_part_in_r²SCAN_eV": -1.2}], "in_r²SCAN": {"bader_charge_without_and_with_the_hole_e": [-1.25, -1.19], "species'_gain_of_bader_electrons_with_the_hole": 0.34, "correction_for_the_hole's_images_already_included_eV": 3.69}}, {"line": "C 1s", "atom": "C7", "which_is": "C in C2H6N, bonded to 3 H and N", "atoms_like_it_with_itself": 2, "bond_lengths_ang": {"H": [1.08, 1.1, 1.1], "N": [1.45]}, "height_over_the_clean_face's_outermost_heavy_atom_ang": 2.1, "binding_energy_eV": {"r²SCAN": 290.62, "HSE06": 290.64, "PBEsol": 290.61}, "shifts": [{"from": "free Ta(NMe2)5's C bonded to 3 H and N", "eV": {"r²SCAN": -0.05, "HSE06": -0.05, "PBEsol": -0.04}, "initial-state_part_in_r²SCAN_eV": 1.16, "final-state_part_in_r²SCAN_eV": -1.21}], "in_r²SCAN": {"bader_charge_without_and_with_the_hole_e": [0.38, -0.74], "species'_gain_of_bader_electrons_with_the_hole": 0.27, "range_of_the_like_atoms'_initial-state_shifts_from_this_one_eV": [0.0, 0.07], "correction_for_the_hole's_images_already_included_eV": 3.54}}, {"line": "O 1s", "atom": "O8", "which_is": "surface O bonded to 3 Ti, and to Ta of the species", "atoms_like_it_with_itself": 1, "bond_lengths_ang": {"Ti": [1.96, 1.97, 2.24], "species Ta": [2.46]}, "height_over_the_clean_face's_outermost_heavy_atom_ang": -0.5, "binding_energy_eV": {"r²SCAN": 535.88, "HSE06": 535.97, "PBEsol": 535.96}, "shifts": [{"from": "the substrate's own line", "eV": {"r²SCAN": 0.29, "HSE06": 0.32, "PBEsol": 0.29}, "initial-state_part_in_r²SCAN_eV": 0.24, "final-state_part_in_r²SCAN_eV": 0.05}], "in_r²SCAN": {"bader_charge_without_and_with_the_hole_e": [-1.25, -0.8], "correction_for_the_hole's_images_already_included_eV": 3.35}}, {"line": "Ti 2p3/2", "atom": "Ti9", "which_is": "surface Ti bonded to 5 O, and to N of the species", "atoms_like_it_with_itself": 1, "bond_lengths_ang": {"O": [1.86, 1.97, 2.01, 2.1, 2.19], "species N": [1.94]}, "height_over_the_clean_face's_outermost_heavy_atom_ang": -0.3, "doubt": "Its energy was slow to settle, probably as electrons drifted into a level that the hole pulls down. So every functional's value may include some or all of that transfer, and a measured line may be split, or lie higher. ", "binding_energy_eV": {"r²SCAN": 462.73, "HSE06": 462.84, "PBEsol": 462.39}, "shifts": [{"from": "the substrate's own line", "eV": {"r²SCAN": -0.67, "HSE06": -0.85, "PBEsol": -0.59}, "initial-state_part_in_r²SCAN_eV": -0.58, "final-state_part_in_r²SCAN_eV": -0.09}], "in_r²SCAN": {"bader_charge_without_and_with_the_hole_e": [2.25, 2.02], "correction_for_the_hole's_images_already_included_eV": 3.4}}, {"line": "Ti 2p3/2", "atom": "Ti10", "which_is": "surface Ti bonded to 5 O, and to N of the species", "atoms_like_it_with_itself": 3, "bond_lengths_ang": {"O": [1.86, 1.9, 1.94, 1.97, 1.97], "species N": [2.45]}, "height_over_the_clean_face's_outermost_heavy_atom_ang": -0.6, "doubt": "Its energy was slow to settle, probably as electrons drifted into a level that the hole pulls down. So every functional's value may include some or all of that transfer, and a measured line may be split, or lie higher. ", "binding_energy_eV": {"r²SCAN": 463.04, "HSE06": 463.37, "PBEsol": 462.67}, "shifts": [{"from": "the substrate's own line", "eV": {"r²SCAN": -0.35, "HSE06": -0.33, "PBEsol": -0.31}, "initial-state_part_in_r²SCAN_eV": -0.13, "final-state_part_in_r²SCAN_eV": -0.22}], "in_r²SCAN": {"bader_charge_without_and_with_the_hole_e": [2.28, 2.04], "correction_for_the_hole's_images_already_included_eV": 3.38}}, {"line": "O 1s", "atom": "O11", "which_is": "surface O bonded to 2 Ti, and to Ta of the species", "atoms_like_it_with_itself": 2, "bond_lengths_ang": {"Ti": [1.94, 2.13], "species Ta": [1.96]}, "height_over_the_clean_face's_outermost_heavy_atom_ang": 0.0, "binding_energy_eV": {"r²SCAN": 535.8, "HSE06": 535.86, "PBEsol": 535.9}, "shifts": [{"from": "the substrate's own line", "eV": {"r²SCAN": 0.22, "HSE06": 0.22, "PBEsol": 0.23}, "initial-state_part_in_r²SCAN_eV": 0.1, "final-state_part_in_r²SCAN_eV": 0.12}], "in_r²SCAN": {"bader_charge_without_and_with_the_hole_e": [-1.18, -0.76], "correction_for_the_hole's_images_already_included_eV": 3.39}}], "agreement_of_the_functionals": {"shifts_whose_sign_they_agree_on": 8, "shifts_whose_sign_they_disagree_on": 0, "other_shifts_within_0.1_eV_of_zero_in_one_or_more": 3, "their_mean_span": "0.07 eV, or 12% of the shifts' mean size"}, "clean_face's_top_atoms'_binding_energies_in_r²SCAN_eV": ["O bonded to 2 Ti, 0.0 Å deep: 535.58", "Ti bonded to 5 O, 0.9 Å deep: 463.26", "O bonded to 3 Ti, 0.6 Å deep: 535.92", "Ti bonded to 6 O, 1.4 Å deep: 463.46", "O bonded to 3 Ti, 1.4 Å deep: 535.66", "O bonded to 3 Ti, 2.4 Å deep: 536.18"], "structure": {"about": "In Å, with z along the outward normal. The atoms with lines are numbered, and the rest of the species and the slab's nearest atoms follow.", "cell_ang": [[11.325, 0.0, 0.0], [0.0, 10.247, 0.0], [0.0, 0.0, 28.0]], "atoms": ["Ta1 0.00 0.00 0.00", "N2 1.82 -1.42 0.18", "C3 -1.84 -2.74 0.72", "C4 -0.91 -0.51 3.04", "N5 4.09 3.29 0.35", "N6 0.01 -0.04 2.02", "C7 5.03 2.35 0.90", "O8 0.00 -1.78 -1.70", "Ti9 3.85 3.67 -1.54", "Ti10 0.03 3.65 -1.84", "O11 1.47 0.49 -1.21", "C 3.70 4.24 1.37", "H 5.96 2.86 1.19", "H 4.63 1.89 1.82", "H 5.28 1.55 0.21", "H 3.33 3.72 2.26", "H 2.92 4.90 1.01", "H 4.56 4.86 1.67", "C 1.18 0.46 2.74", "H -1.77 -1.02 2.62", "H -1.27 0.33 3.65", "H -0.40 -1.21 3.71", "H 1.93 0.89 2.08", "H 1.65 -0.36 3.31", "H 0.88 1.23 3.46", "C -1.43 2.55 0.80", "N -0.16 2.22 0.14", "C 0.89 2.90 0.91", "H -2.27 2.08 0.29", "H -1.60 3.63 0.80", "H -1.43 2.21 1.85", "H 0.85 3.99 0.73", "H 1.88 2.56 0.61", "H 0.76 2.77 1.99", "C 3.08 -0.87 0.72", "C 1.63 -2.73 0.80", "H 3.27 0.13 0.33", "H 3.91 -1.51 0.42", "H 3.07 -0.85 1.81", "H 1.40 -2.62 1.87", "H 0.82 -3.28 0.33", "H 2.54 -3.33 0.70", "N -1.86 -1.37 0.19", "C -3.10 -0.67 0.62", "H -1.09 -3.34 0.20", "H -1.62 -2.77 1.79", "H -2.81 -3.22 0.56", "H -3.38 0.10 -0.09", "H -3.92 -1.39 0.67", "H -3.01 -0.20 1.60", "O 3.69 5.47 -1.12", "O -0.03 5.36 -1.11", "O 1.89 3.27 -1.79", "O 0.01 4.72 -3.46", "Ti 1.92 1.54 -2.77", "Ti -1.91 -1.44 -1.97", "O 0.03 1.98 -2.90", "O 5.74 3.21 -1.86", "O -1.90 3.25 -1.91", "Ti 1.92 -1.45 -1.95", "O -1.42 0.44 -1.29", "O 5.70 0.19 -1.26", "O 3.79 1.80 -2.49", "O 3.83 4.71 -3.47", "Ti 0.00 6.42 -2.60", "O 3.79 -1.86 -1.89", "O 1.97 -0.35 -3.47", "O 1.85 -3.27 -2.56", "O -1.85 6.97 -2.57", "O -3.79 -1.89 -1.88", "O -3.74 5.34 -1.20", "Ti 5.68 1.41 -2.68", "Ti 3.78 6.44 -2.63", "O -1.97 -0.39 -3.52"]}, "run_times": ["the ground state of a slab in VASP, in PBEsol and then r²SCAN and then HSE06, with its answer to a field (190 atoms): 4,032 s on 16 vCPUs (AMD EPYC).", "a core hole of a slab in VASP, in PBEsol and then r²SCAN and then HSE06, 11 runs (190 atoms): 2,229 to 5,149 s each on 16 vCPUs (AMD EPYC, Intel Xeon)."]}